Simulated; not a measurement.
{"formula": "LaMgAuSn", "space_group": "F-43m", "property": "Mössbauer parameters", "of": {"nucleus": "119Sn"}, "method": {"name": "r²SCAN", "program": "dft", "known_error": "In our tests its isomer shifts missed 27 measured ones by 0.12 mm/s on average, and its splittings were typically a quarter off, and too large for tin(II)."}, "notes": ["The parameters are for atoms at rest. Velocities are for the γ ray of 23.87 keV.", "The isomer shift is against CaSnO₃ or SnO₂, from the density at the nucleus by a straight line that is fitted to the measured shifts of 27 sites. How well it ranks similar crystals hasn't been tested.", "The values leave out spin–orbit coupling."], "structure": {"cell": {"a": 7.372}, "sites": [["La", "4a", 0, 0, 0], ["Mg", "4b", 0.5, 0.5, 0.5], ["Au", "4c", 0.25, 0.25, 0.25], ["Sn", "4d", 0.75, 0.75, 0.75]], "relaxed_in": "r²SCAN", "starting_structure": "a calculated one from the Alexandria database"}, "values": {"sites": {"Sn": {"isomer_shift_mm_per_s": 2.2, "quadrupole_splitting_mm_per_s": 0}}}, "ground_state": {"method": "r²SCAN", "program": "dft", "energy_above_hull_meV_per_atom": 140, "magnetic_order": "none"}, "notes_on_the_results": {"notes": ["By Löwdin's projections, Sn's valence shell holds 1.52 s and 3.38 p electrons. These counts move charge from anions to cations, so they compare only between sites with like neighbours, and to about 0.03 electron. In a few test crystals an s electron was worth about +3.6 mm/s of shift, and a p electron −0.4."]}, "run_times": {"this_property": ["r²SCAN single point with electric field gradients, 2 runs (4 atoms): 15 s (16×16×16 k-mesh) and 30 s (22×22×22 k-mesh) on 4 vCPUs (AMD EPYC).", "r²SCAN single point (4 atoms, 13×13×13 k-mesh): 13 s on 4 vCPUs (AMD EPYC).", "Together these used 3.9 vCPU-minutes."]}}